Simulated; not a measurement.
{"formula": "Sr3N2", "space_group": "Ia-3", "property": "Bader charges", "method": {"name": "r²SCAN, with Bader's analysis of the density", "program": "our DFT code", "known_error": "In our tests on over 100 crystals, our DFT code's and VASP's mean charges of an element differed by 0.01 e in the median, and by about 0.3 e at most, in perchlorates, where our DFT code's match a calculation with all the electrons."}, "notes": ["A Bader charge is not an oxidation state: in a salt it's usually smaller, and in an alloy it also counts how the atoms share the space.", "Our own script averages the atoms' charges, and gives any maximum of the density on a bond between two like atoms of a non-metal or metalloid to those atoms."], "values": {"mean_charges_e": {"Sr": 1.35, "N": -2.03}, "mean_basin_volumes_Å3": {"Sr": 21.2, "N": 25.8}}, "structure": {"cell": {"a": 12.257}, "sites": [["Sr", "48e", 0.095, 0.1395, 0.6331], ["N", "8a", 0, 0, 0], ["N", "24d", 0.2933, 0, 0.25]], "relaxed_in": "r²SCAN", "starting_structure": "a calculated one from the Materials Project"}, "ground_state": {"method": "r²SCAN", "program": "our DFT code", "energy_above_hull_meV_per_atom": 20, "magnetic_order": "none"}, "notes_on_the_results": {"notes": ["The remaining notes are on the crystal's structure and ground state.", "At its size, the gap in r²SCAN is typically 20 to 40% too narrow, by our tests, and can be under half the real one."]}, "run_times": {"this_property": ["Our DFT code, r²SCAN single point with Bader charges (40 atoms, 4×4×4 k-mesh): 21 s on 16 vCPUs (AMD EPYC)."]}}